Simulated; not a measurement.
{"formula": "MoS2", "space_group": "P6_3/mmc", "property": "phonon-limited carrier mobility", "of": {"carriers": "electrons"}, "method": {"name": "Iterated Boltzmann equation with all phonons and electron–phonon matrix elements in PBEsol at the structure given, dipoles and quadrupoles included, on bands that our own script fitted to HSE06's, with spin–orbit coupling in the bands but not in the permittivities", "program": "ABINIT 10.8.3, and our DFT code for HSE06's bands", "known_error": "It leaves out defects, dopants and two-phonon scattering, and in our tests on ten mobilities it gave 0.7 to 3.2 times the measured value, and typically 1.7 times. None of those ten was across layers, where GaSe's electrons got 5 to 6.5 times their measured mobility."}, "notes": ["The conductivity mass is the harmonic mean over three axes.", "Values without an axis are means over directions.", "The phonon that bends the layers is hard to interpolate, and our own script may have corrected it, which moved that phonon by 15 to 27% in two tests."], "caution": "Some of these results are doubtful; see the notes after them.", "values": {"drift_mobility_300K_cm2_per_V_s": 140, "drift_mobility_by_axis_300K_cm2_per_V_s": {"a": 200, "c": 14}, "weighted_mobility_300K_cm2_per_V_s": 720, "diffusion_coefficient_300K_cm2_per_s": 3.6, "momentum_relaxation_time_300K_fs": 52, "acoustic_branches_share_of_resistance_to_nearest_5_percent": null, "conductivity_mass_300K_in_electron_masses": 0.65, "conductivity_mass_by_axis_300K_in_electron_masses": {"a": 0.47, "c": 3.1}, "density_of_states_mass_of_all_valleys_300K_in_electron_masses": 3.0, "effective_density_of_states_300K_1e19_per_cm3": 13, "modelled_seebeck_coefficient_at_1e18_per_cm3_300K_microvolt_per_K": -550, "modelled_highest_power_factor_300K_microwatt_per_cm_K2": 52, "electronic_permittivity": 10.8, "static_permittivity": 10.9}, "structure": {"cell": {"a": 3.173, "c": 12.435}, "sites": [["Mo", "2c", "1/3", "2/3", 0.25], ["S", "4f", "1/3", "2/3", 0.6249]], "relaxed_in": "r²SCAN+rVV10", "starting_structure": "a measured one from the Crystallography Open Database"}, "measured": ["The measured electronic permittivity is 6.2, along c, by polarised infrared reflectance, on a single crystal (quoted by Xu et al., arXiv:0904.3322, 2009).", "The measured electronic permittivity is 15.2, in the basal plane, by polarised infrared reflectance, on a single crystal (quoted by Xu et al., arXiv:0904.3322, 2009)."], "ground_state": {"method": "r²SCAN+rVV10", "program": "our DFT code", "energy_above_hull_meV_per_atom": 0, "magnetic_order": "none"}, "notes_on_the_results": {"notes": ["The mobility isn't shown to be converged with the carriers' mesh of wavevectors.", "Of the electrons, 81% lie in two valleys at K and 19% in six valleys near k = (0.17, 0.18, 0) in the cell's reciprocal vectors (29 meV further from the gap). HSE06 can misplace one valley against another by 0.1 eV, which could change the mobility severalfold. The band nearest the gap holds 75% of the electrons, and the next bands hold the rest. The valleys' places and number are PBEsol's.", "The acoustic phonons (the three lowest branches) cause about 20% of the resistance, as found by a run with them alone.", "The permittivities are PBEsol's, with its gap widened by 0.58 eV, as much as HSE06 widens it between PBEsol's edges. The atoms' motion adds next to nothing to the permittivity, so the optical phonons set up almost no electric field.", "The Seebeck coefficient and the power factor are from a model with these carriers alone, in which the conductivity is a power of the energy, fitted to the Boltzmann equation's solution. The power factor is the highest within the doping that the model covers, at about 8 × 10¹⁹ per cm³. The model leaves out scattering by dopants, screening by their carriers, and phonon drag. In our tests on 19 samples of seven crystals, within the doping that it covers, it gave 0.3 to 1.4 times the measured Seebeck coefficients, and typically 0.8 times. It gave 1.2 to 6 times four measured power factors. With a third as many wavevectors the power factor is 20% higher.", "With PBEsol's own bands (conductivity mass 0.69 mₑ) and electronic permittivity (12.2), the mobility would be about the same. On PBEsol's own bands the main kind of valley holds only 2% of the electrons, so the result rests on HSE06's offsets between the valleys. With a third as many wavevectors for the carriers, the mobility is 30% higher, so the value isn't converged. That is for the mean. The coarser mesh gives 270 in the basal plane and 15 along c, so the mobility isn't converged in the basal plane. That coarser mesh, or one like it, gave the acoustic phonons' share and the values on PBEsol's own bands, which may be far off, so the share isn't among the values.", "The remaining notes are on the crystal's structure and ground state.", "At its size, the gap in r²SCAN+rVV10 is typically 20 to 40% too narrow, by our tests, and can be under half the real one."]}, "run_times": {"this_property": ["ABINIT, PBEsol search for band valleys with its ground state (6 atoms, bands with spin–orbit coupling): 8.8 min on 32 vCPUs (AMD EPYC).", "ABINIT, PBEsol DFPT electron–phonon coupling with its ground state and iterative Boltzmann mobilities (6 atoms, 50-point q-mesh, k-meshes up to 58×58×10 near the band edge, bands with spin–orbit coupling): 1.9 h on 60 vCPUs (Intel Xeon)."]}}